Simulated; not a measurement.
{"formula": "CuP4N7", "space_group": "Pmn2_1", "property": "Bader charges", "method": {"name": "r²SCAN, with Bader's analysis of the density", "program": "our DFT code", "known_error": "In our tests on over 100 crystals, our DFT code's and VASP's mean charges of an element differed by 0.01 e in the median, and by about 0.3 e at most, in perchlorates, where our DFT code's match a calculation with all the electrons."}, "notes": ["Sites are numbered by element in the order of the structure's list, and are given only where an element's atoms differ by 0.05 e or more.", "A Bader charge is not an oxidation state: in a salt it's usually smaller, and in an alloy it also counts how the atoms share the space.", "Our own script averages the atoms' charges, and gives any maximum of the density on a bond between two like atoms of a non-metal or metalloid to those atoms.", "The remaining notes are on the crystal's structure and ground state.", "The gap in r²SCAN is typically 20 to 30% too narrow, by our tests."], "structure": {"cell": {"a": 12.076, "b": 4.962, "c": 4.647}, "sites": [["Cu", "2a", 0, 0.1624, 0], ["P", "4b", 0.1197, 0.6686, 0.0815], ["P", "4b", 0.2491, 0.8242, 0.553], ["N", "2a", 0, 0.7665, 0.9732], ["N", "4b", 0.1384, 0.7311, 0.4125], ["N", "4b", 0.1413, 0.3553, 1.0002], ["N", "4b", 0.2179, 0.8693, 0.9096]], "relaxed_in": "r²SCAN", "starting_structure": "a calculated one from the Alexandria database"}, "values": {"mean_charges_e": {"Cu": 0.68, "P": 3.62, "N": -2.16}, "charges_of_unlike_sites_e": {"N1": -2.14, "N2": -2.18, "N3": -2.13, "N4": -2.2}, "mean_basin_volumes_Å3": {"Cu": 16.8, "P": 3.5, "N": 15.4}}, "ground_state": {"method": "r²SCAN", "program": "our DFT code", "energy_above_hull_meV_per_atom": 22, "magnetic_order": "none"}, "run_times": {"this_property": ["Our DFT code, r²SCAN single point with Bader charges (24 atoms, 128 k-points): 79 s on 4 vCPUs (AMD EPYC)."]}}